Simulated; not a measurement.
{"formula": "K4BeP2", "space_group": "R-3m", "property": "point defect", "of": {"defect": "Li on Be's site"}, "method": {"name": "HSE06 supercell at one k-point, with the atoms held where r²SCAN+rVV10 left them after a search in PBEsol, and corrected for its size", "program": "VASP 6.6.1, with our DFT code for the band gap and the permittivities, and pydefect 0.10.1 for the correction", "known_error": "Only two deep acceptors' levels were checked, which were 0.06 and 0.13 eV deeper than measured; it binds localised holes less deeply than our study in r²SCAN, by up to 2 eV in the widest gaps."}, "notes": ["Charges from +1 to −1 were calculated, in a supercell of 56 atoms whose images lie 11.1 Å apart. There, at one mean-value k-point, away from Γ, VASP relaxed seven defect structures with PBEsol, and then, with r²SCAN+rVV10, the best at each charge that the defect held. A relaxation stops, often at its first step in the second functional, once it is predicted to gain under 4 meV more in the first or 8 meV in the second, and that gain is counted. One that runs out of steps may have up to 50 meV left. The size correction (after Kumagai and Oba) uses a static permittivity of 6.4 to 10.0 by axis.", "Only the nearest neighbours are listed, so longer bonds may be left out.", "The remaining notes are on the crystal's structure and ground state.", "The gap in r²SCAN+rVV10 is typically 20 to 30% too narrow, by our tests."], "structure": {"cell": {"a": 5.529, "c": 25.056}, "sites": [["K", "6c", 0, 0, 0.2085], ["K", "6c", 0, 0, 0.3761], ["Be", "3a", 0, 0, 0], ["P", "6c", 0, 0, 0.0791]], "relaxed_in": "r²SCAN+rVV10", "starting_structure": "a measured one from the Crystallography Open Database"}, "values": {"host_band_gap_eV": 1.89, "stable_charges": [0, -1], "further_charges_may_be_stable": true, "transition_levels": [{"charges": "0/-1", "above_valence_band_eV": 0.77, "below_conduction_band_eV": 1.12}]}, "ground_state": {"method": "r²SCAN+rVV10", "program": "our DFT code", "energy_above_hull_meV_per_atom": 0, "magnetic_order": "none"}, "notes_on_the_results": {"notes": ["VASP then ran HSE06 on three of the defect's structures and on the perfect cell, with the atoms held. Those are the states that were stable in r²SCAN or might become so, and the hybrid hasn't tested any other charge. The valence-band top is the perfect cell's highest level, moved by r²SCAN's step from its k-point to the true top, and the gap of 1.9 eV is HSE06's by our DFT code.", "As the Fermi level rises through the gap, the defect's charge goes from 0 to −1. (0/−1) lies 0.77 eV above the valence-band top and 1.12 eV below the conduction-band bottom. No positive state was found to be stable in the gap (but no starting structure put a second hole into the first one's distortion).", "Counting from the valence-band top, the study from r²SCAN+rVV10's energies, in the same gap, has (0/−1) at 1.11 eV. That study's energy at a charge of 0 isn't plain r²SCAN's, whose self-interaction tends to spread a carrier. The trapped hole's energy is taken from its orbital, as calculated in the same structure without that carrier.", "At a charge of −1, it has 2 P at 2.26 Å, where Be had 2 P at 1.98 Å. At a charge of 0, with one unpaired electron and 73% of the atoms' spin on two P, it has 2 P at 2.24 Å, where Be had 2 P at 1.98 Å.", "With self-interaction taken out, the study in r²SCAN traps a hole 1.11 eV from the valence-band top, at a charge of 0. Methods can differ by half an eV or more on such a carrier, even on one structure."]}, "run_times": {"this_property": ["Our DFT code, r²SCAN single point, 2 runs (7 atoms): 3 s (49 k-points) and 6 s (196 k-points) on 4 vCPUs (AMD EPYC).", "Our DFT code, r²SCAN single point with band energies, 2 runs (7 atoms, 49 k-points): 3 s (bands at 9 k-points) and 7 s (bands at 36 k-points) on 4 vCPUs (AMD EPYC).", "Our DFT code, HSE06 single point with band energies (7 atoms, 49 k-points, bands at 1 k-point): 20 s on 16 vCPUs (Intel Xeon).", "Our DFT code, r²SCAN single point with band energies (7 atoms, 108 k-points, bands at 4 k-points): 5 s on 4 vCPUs (Intel Xeon).", "Our DFT code, r²SCAN DFPT Γ-point phonons, permittivity and Born charges with their ground state (7 atoms, 108 k-points, further k-points of its own for the field's response): 24 s on 16 vCPUs (Intel Xeon).", "pydefect, finite-size charge corrections, 12 runs: 2 to 3 s each on 4 vCPUs, summing to 26 s.", "Its runs, timed or not, include those on the perfect crystal, and the semilocal search for the defect's structures."]}}